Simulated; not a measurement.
{"formula": "Hf4AgN2", "space_group": "Cmcm", "property": "relaxed structure and formation energy", "method": {"name": "r²SCAN", "program": "dft", "known_error": "On compounds other than oxides and halides in our tests, it missed measured formation enthalpies by 0.06 eV per atom and volumes by 1.6% on average. Its competing phases and elements may have used any of our builds. Put on one zero, their energies agreed within 0.13 meV per atom in nine of ten, but about one magnetic run in fifty ended in another state."}, "notes": ["A learned potential took the relaxation's first steps, and DFT finished it. No distortion of lower symmetry was looked for, except any that an order of spins or orbitals brings, so the crystal may be unstable against one.", "The values with spin–orbit coupling rest on a further run, with no atom moved. All the others leave it out.", "The hull is built from a list of measured and predicted phases of these elements, in the same method. Most of those were relaxed by a learned potential and then loosely by DFT, which in a few left the potential's cell as it was.", "In our tests the cohesive energies of 22 transition metals missed by 0.4 eV per atom on average, and a compound carries its elements' errors in proportion.", "The states at the Fermi level are averaged over about 0.1 eV.", "A label such as Hf1 counts that element's sites, in the structure's order.", "The formation energy is relative to hcp Hf, fcc Ag and N₂ molecules.", "Our list of phases has no other structure of this formula, so none was compared."], "values": {"formation_energy_eV_per_atom": -1.12, "energy_above_hull_meV_per_atom": 60, "cohesive_energy_eV_per_atom": 6.53, "band_gap_eV": 0.0, "states_at_fermi_level_per_eV_per_atom": 0.31, "unenhanced_sommerfeld_coefficient_mJ_per_K2_per_mol_of_atoms": 0.74, "density_g_per_cm3": 13.1, "volume_Å3_per_atom": 15.38, "magnetic_order": "none", "formation_energy_with_spin_orbit_eV_per_atom": -1.119, "band_gap_with_spin_orbit_eV": 0.0, "states_at_fermi_level_with_spin_orbit_per_eV_per_atom": 0.32, "dimensions_of_bonding": 3, "is_polar": false, "nearest_neighbours_Å": {"Hf–N": 2.23, "Hf–Ag": 2.74}, "neighbours": {"Hf1": "4 N at 2.33 Å, 12 Hf at 3.14 to 3.48 Å and 2 Ag at 3.18 Å", "Hf2": "2 N at 2.28 Å (152° apart), 3 Ag (2 at 2.74 and 1 at 3.40 Å) and 10 Hf (4 at 3.09, 2 at 3.30 and 4 at 3.48 Å)", "Hf3": "3 N (2 at 2.23 and 1 at 2.27 Å), 2 Ag at 2.77 Å and 10 Hf at 2.95 to 3.41 Å", "Ag": "9 Hf (6 at 2.74 to 2.77 and 3 at 3.18 to 3.40 Å) and 2 Ag at 3.30 Å", "N": "6 Hf at 2.23 to 2.33 Å [NHf₆ octahedron, angles 82 to 98°]"}, "lowest_mixture_of_other_formulas": [{"formula": "Hf3N2", "space_group": "R-3m", "share_of_atoms": 0.714, "formation_energy_eV_per_atom": -1.608, "structure_is_from": "the Materials Project"}, {"formula": "HfAg", "space_group": "P4/nmm", "share_of_atoms": 0.286, "formation_energy_eV_per_atom": -0.11, "structure_is_from": "the Materials Project"}], "energy_above_that_mixture_meV_per_atom": 60}, "structure": {"cell": {"a": 3.303, "b": 11.174, "c": 11.669}, "sites": [["Hf", "4a", 0, 0, 0], ["Hf", "4c", 0, 0.4176, 0.25], ["Hf", "8f", 0, 0.2592, 0.6041], ["Ag", "4c", 0, 0.1134, 0.25], ["N", "8f", 0, 0.3676, 0.0608]], "relaxed_in": "r²SCAN", "before_relaxation": {"source": "a guess, made by putting other elements into a known structure and scaling its cell", "space_group": "Cmcm", "cell": {"a": 3.345, "b": 11.145, "c": 11.712}, "sites": [["Hf", "4a", 0, 0, 0], ["Hf", "4c", 0, 0.4278, 0.25], ["Hf", "8f", 0, 0.2631, 0.6084], ["Ag", "4c", 0, 0.1157, 0.25], ["N", "8f", 0, 0.367, 0.0611]]}}, "notes_on_the_results": {"notes": ["Through its 4 N, Hf1 shares edges with 4 Hf, and corners with 12 Hf (Hf–N–Hf 95 to 175°). Through its 2 N, Hf2 shares corners with 10 Hf (Hf–N–Hf 86 to 162°). Through its 3 N, Hf3 shares edges with 3 Hf, and corners with 9 Hf (Hf–N–Hf 86 to 175°). That count leaves out Ag.", "No lower state came from starting with parallel spins."]}, "run_times": {"relaxation_and_ground_state": ["The learned potential PET-MAD, first guess at the structure, which DFT may not use (14 atoms): 10 s on 4 vCPUs (AMD EPYC).", "r²SCAN single point, 2 runs (14 atoms): 22 s (48 k-points, spin-polarised) and 23 s (225 k-points, light settings) on 4 vCPUs (Intel Xeon).", "r²SCAN single point, 3 runs (14 atoms): from 9 s (450 k-points) to 18 s (225 k-points, spin-polarised, light settings) on 16 vCPUs, summing to 42 s.", "r²SCAN relaxation (14 atoms, 192 k-points, 5 steps): 21 s on 16 vCPUs (Intel Xeon).", "r²SCAN single point with band energies (14 atoms, 240 k-points, bands at 206 k-points): 49 s on 16 vCPUs (Intel Xeon).", "r²SCAN single point with density of states (14 atoms, 96 k-points, 768-point k-mesh for the density of states): 17 s on 16 vCPUs (Intel Xeon).", "r²SCAN+SOC single point with density of states (14 atoms, 96 k-points, 768-point k-mesh for the density of states): 77 s on 16 vCPUs (Intel Xeon).", "Together these used 59 vCPU-minutes."]}}